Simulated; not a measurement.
{"formula": "FeRh4Zn3", "space_group": "Pmmm", "property": "Bader charges", "method": {"name": "r²SCAN, with Bader's analysis of the density", "program": "our DFT code", "known_error": "In our tests on over 100 crystals, our DFT code's and VASP's mean charges of an element differed by 0.01 e in the median, and by about 0.3 e at most, in perchlorates, where our DFT code's match a calculation with all the electrons."}, "notes": ["Sites are numbered by element in the order of the structure's list, and are given only where an element's atoms differ by 0.05 e or more.", "A Bader charge is not an oxidation state: in a salt it's usually smaller, and in an alloy it also counts how the atoms share the space.", "Our own script averages the atoms' charges, and gives any maximum of the density on a bond between two like atoms of a non-metal or metalloid to those atoms.", "Electrons between the atoms, as in an electride, count as an atom's unless the density has a maximum there.", "The remaining notes are on the crystal's structure and ground state.", "r²SCAN puts the magnetic metals Cr, Fe and Co too low in energy beside many of their compounds, so one that has been made can seem unstable, most of all where that element is among its competing phases.", "r²SCAN can give a metal moments that are too large, or that the real one lacks, and can choose the wrong order."], "structure": {"cell": {"a": 3, "b": 4.219, "c": 8.419}, "sites": [["Fe", "1a", 0, 0, 0], ["Rh", "1f", 0.5, 0.5, 0], ["Rh", "1h", 0.5, 0.5, 0.5], ["Rh", "2s", 0.5, 0, 0.2453], ["Zn", "1c", 0, 0, 0.5], ["Zn", "2r", 0, 0.5, 0.2507]], "relaxed_in": "r²SCAN", "starting_structure": "a calculated one from the Alexandria database"}, "values": {"mean_charges_e": {"Fe": 0.75, "Rh": -0.52, "Zn": 0.45}, "charges_of_unlike_sites_e": {"Rh1": -0.55, "Rh2": -0.5, "Rh3": -0.52}, "mean_basin_volumes_Å3": {"Fe": 10.0, "Rh": 16.2, "Zn": 10.5}}, "ground_state": {"method": "r²SCAN", "program": "our DFT code", "energy_above_hull_meV_per_atom": 13, "magnetic_order": "antiferromagnetic"}, "run_times": {"this_property": ["Our DFT code, r²SCAN single point with Bader charges (16 atoms, 384 k-points, spin-polarised): 63 s on 16 vCPUs (AMD EPYC)."]}}